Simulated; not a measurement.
{"formula": "Ta", "space_group": "P-42_1m", "property": "lattice thermal conductivity", "of": {"temperature_K": 600}, "method": {"name": "the phonons' Boltzmann equation with three-phonon, four-phonon and isotope scattering but none by electrons, and wave-like tunnelling between branches, on forces from r²SCAN", "program": "The DFT code, phono3py 4.13 and FourPhonon 1.3, with our own scripts for the force constants", "known_error": "In our test on six metals, against the lattice's part in published calculations that have the electrons' scattering, three came within 15% and three were about 2 to 4 times too high, and four carbides and nitrides that we checked for their high values were 4 to 9 times too high."}, "notes": ["The conductivity is a mean over directions, for the perfect lattice as it is at 0 K, whether or not that survives to this temperature.", "The force constants were fitted to the forces in 48 randomly displaced supercells.", "In r²SCAN the crystal has no gap, or one of under 0.1 eV. Heat that electrons carry, which is most of a good metal's, is left out, and so is their scattering of phonons. In our test, InAs, InSb and black phosphorus, whose calculated gaps are under 0.1 eV, came within 13% of their measured conductivities. Cu, TiC and θ-TaN came within 15% of the lattice's part in published calculations that have that scattering, but W was 4 times as high. Al was about 2 to 3.5 times as high as published even without it. TiN, HfN, TaC and NbC, which were checked for their high values, were 4 to 9 times as high as published lattice parts.", "The strongest bonds set the cubic forces' share, which says little of a loosely held atom.", "The carriers' medians are weighted by the heat that each mode carries, and that of the free path needn't be the product of the other two. These medians follow whichever modes still carry the heat, so more scattering can raise them.", "Branches are counted from the lowest at each wavevector.", "The phonons' mesh has 175 wavevectors, and a listed mode's share of the heat is that of all its equivalent wavevectors together. The modes nearest Γ also stand for the longer waves that the mesh misses, so their shares, and those of the lowest frequencies, depend on the mesh.", "Tunnelling between branches is in the conductivity, and is left out of the shares of the heat and of the medians. Tunnelling isn't calculated again for any figure in grains, with one isotope or without four-phonon scattering.", "The grains' walls are taken to scatter every phonon.", "The heat capacity and the diffusivity too are the vibrations' alone.", "The supercells' electrons are smeared by 0.2 eV, which weakens any anomaly that comes from the Fermi surface.", "Wavevectors q are in the reciprocal axes of the conventional cell.", "The values leave out spin–orbit coupling."], "caution": "Some of these results are doubtful; see the notes after them.", "values": {"conductivity_W_per_m_K": 4.1, "conductivity_by_axis_W_per_m_K": {"a": 3.3, "b": 3.3, "c": 5.9}, "isotopically_pure_conductivity_W_per_m_K": 4.1, "conductivity_in_100_nm_grains_W_per_m_K": 3.2, "lattice_thermal_diffusivity_mm2_per_s": 1.9, "isochoric_heat_capacity_MJ_per_m3_K": 2.23, "heat_carriers": {"median_free_path_nm": 18, "median_speed_km_per_s": 1.9, "median_lifetime_ps": 9.2, "percent_of_heat_capacity_that_carries_half_the_heat": 2.0}, "frequency_below_which_heat_is_carried_cm-1": {"50%": 55, "90%": 135}, "percent_of_heat_by_frequency_cm-1": {"0 to 20": 5, "20 to 40": 27, "40 to 60": 21, "60 to 80": 17, "80 to 100": 12, "100 to 120": 5, "120 to 140": 5, "140 to 160": 3, "160 to 180": 1, "over 180": 4}, "percent_of_heat_by_branch": {"1": 11, "2": 15, "3": 15, "4": 10, "5": 2, "6": 2, "7 to 90": 45}, "modes_that_carry_the_most_heat": [{"branch": 3, "at": "q = (1/5, 0, 0)", "equivalent_wavevectors": 4, "frequency_cm-1": 28, "speed_km_per_s": 4.2, "lifetime_ps": 42, "percent_of_heat": 5.3}, {"branch": 4, "at": "q = (1/5, 1/5, 1/7)", "equivalent_wavevectors": 8, "frequency_cm-1": 52, "speed_km_per_s": 3.7, "lifetime_ps": 20, "percent_of_heat": 3.7}, {"branch": 3, "at": "q = (1/5, 0, 1/7)", "equivalent_wavevectors": 8, "frequency_cm-1": 46, "speed_km_per_s": 3.7, "lifetime_ps": 14, "percent_of_heat": 2.9}, {"branch": 4, "at": "q = (1/5, 1/5, 0)", "equivalent_wavevectors": 4, "frequency_cm-1": 40, "speed_km_per_s": 4.1, "lifetime_ps": 27, "percent_of_heat": 2.9}, {"branch": 3, "at": "q = (0, 0, 1/7)", "equivalent_wavevectors": 2, "frequency_cm-1": 39, "speed_km_per_s": 4.3, "lifetime_ps": 29, "percent_of_heat": 2.8}, {"branch": 2, "at": "q = (1/5, 0, 1/7)", "equivalent_wavevectors": 8, "frequency_cm-1": 24, "speed_km_per_s": 2.3, "lifetime_ps": 27, "percent_of_heat": 2.3}, {"branch": 2, "at": "q = (1/5, 0, 0)", "equivalent_wavevectors": 4, "frequency_cm-1": 14, "speed_km_per_s": 2.1, "lifetime_ps": 72, "percent_of_heat": 2.3}, {"branch": 2, "at": "q = (2/5, 1/5, 1/7)", "equivalent_wavevectors": 16, "frequency_cm-1": 37, "speed_km_per_s": 2.3, "lifetime_ps": 14, "percent_of_heat": 1.6}], "heat_capacity_weighted_anharmonic_linewidth_percent_of_frequency": 0.79, "cubic_forces_at_classical_thermal_displacements_percent_of_harmonic": 13, "four_phonon_percent_of_heat_carrying_phonons_scattering": 6, "tunnelling_percent_of_conductivity": 8}, "structure": {"cell": {"a": 10.212, "c": 5.303}, "sites": [["Ta", "2c", 0, 0.5, 0.2526], ["Ta", "4e", 0.1051, 0.6051, 0.7532], ["Ta", "4e", 0.3187, 0.8187, 0.0003], ["Ta", "4e", 0.3188, 0.8188, 0.4987], ["Ta", "8f", 0.0345, 0.8717, 0.7524], ["Ta", "8f", 0.0674, 0.7607, 0.2523]], "relaxed_in": "r²SCAN", "starting_structure": "a measured one from the Crystallography Open Database"}, "ground_state": {"method": "r²SCAN", "program": "dft", "energy_above_hull_meV_per_atom": 0, "magnetic_order": "none"}, "notes_on_the_results": {"notes": ["Its phonons live so long that scattering by electrons, which is left out, may well dominate. So the conductivity may be several times too high, and fall too fast with temperature.", "The conductivity would be 7% higher without four-phonon scattering, and 1% lower in the relaxation-time approximation.", "Our own correction for the longest sound waves, which phono3py's mesh samples poorly, gives 10% of the conductivity.", "A separate calculation of its harmonic spectrum, by frozen waves, found no imaginary mode at its own wavevectors.", "The remaining notes are on the crystal's structure and ground state.", "The crystal's structure is within 0.1 Å of space group P4_2/mnm."]}, "run_times": {"this_property": ["Drawing of randomly displaced supercells: 2 s on 4 vCPUs (AMD EPYC).", "r²SCAN single point, 52 runs: from 96 s (150 atoms, 2×2×2 k-mesh) to 5.8 min (150 atoms, 18 k-points) on 16 vCPUs (AMD EPYC), summing to 2.8 h.", "phono3py and FourPhonon, phonon Boltzmann transport with three-phonon scattering and randomly sampled four-phonon processes, after a fit of force constants to given forces (30 atoms, 175 three-phonon q-points): 6.3 min on 16 vCPUs (Intel Xeon).", "Together these used 47 vCPU-hours."]}}